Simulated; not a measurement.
{"formula": "BiZn2VO6", "space_group": "P-1", "property": "point defect", "of": {"defect": "Zn vacancy", "site": ["Zn", "2i", 0.2762, 0.9082, 0.5885]}, "method": {"name": "r²SCAN supercell at one k-point, searched from several starting structures in PBEsol, corrected for its size, and set against HSE06's band edges", "program": "VASP 6.6.1, with our DFT code for the band edges and the permittivity, and pydefect 0.10.1 for the correction", "known_error": "This sort of defect wasn't checked systematically, but donors' levels deeper than 0.1 eV were 0.4 eV from measured ones on average, and anion vacancies' 0.6 eV, and localised holes were up to 0.8 eV too deep; formation energies were 0.5 eV off for Schottky and Frenkel pairs, nearly all in halides, and a like calculation of neutral oxygen vacancies was 0.8 eV off."}, "notes": ["At a charge of 0 or above, the vacancy's holes can bond the anions around it in many ways. So further starting structures brought those anions together, or moved one towards the empty site. The most promising new structures, if any, were also relaxed in r²SCAN, and count where it finds them clearly lower. A still lower one isn't ruled out.", "Each charge's spin was chosen at a k-point that splits degenerate levels, and in PBEsol unless another came close there, so a higher one may be the true one. Only the nearest neighbours are listed, so longer bonds may be left out. In such a compound of Bi and V, HSE06's gap may be too wide as well as too narrow, and the levels' depths err with it. The edges' error also passes into the formation energies of charged states, and of those with a shallow or localised carrier."], "caution": "Some of these results are doubtful; see the notes after them.", "values": {"host_band_gap_eV": 4.05, "stable_charges": [2, -1, -2], "further_charges_may_be_stable": true, "transition_levels": [{"charges": "+2/-1", "above_valence_band_eV": 1.03, "below_conduction_band_eV": 3.01}, {"charges": "-1/-2", "above_valence_band_eV": 1.32, "below_conduction_band_eV": 2.72, "kind": "hole localised at the defect"}], "formation_energy_with_fermi_level_at_valence_band_top_eV": {"+4": 2.13, "+2": 1.65, "+1": 2.72, "0": 4.17, "-1": 4.75, "-2": 6.07}, "formation_energy_with_fermi_level_in_mid_gap_eV": 2.02, "growth_for_these_energies": {"favours_the_defect": "most", "chemical_potentials_from_elements_at_0_K_eV": {"Zn": -2.17}, "in_equilibrium_with": ["O₂ gas at 1000 K and 1 bar", "solid ZnO from the Materials Project"]}, "opposite_growth": {"chemical_potentials_from_elements_at_0_K_eV": {"Zn": -0.9}, "in_equilibrium_with": ["elemental Bi", "solid ZnO from the Materials Project", "solid BiVO₄ from the Materials Project", "solid V₄O₇ from the Materials Project"], "adds_to_formation_energy_eV": 1.27}, "unpaired_electrons": {"+2": 2, "-1": 1, "-2": 0}, "capture_of_a_carrier": {"charge_before": -1, "captures": "electron", "zero_phonon_line_eV": 2.72, "relaxation_energy_eV": 0.88, "mean_phonon_energy_meV": 46, "huang_rhys_factor": 19.4, "classical_barrier_to_nonradiative_capture_eV": 0.96, "emission_peak_if_radiative_eV": 1.84, "emission_width_at_300_K_eV": 0.56}}, "structure": {"cell": {"a": 5.725, "b": 6.863, "c": 6.897, "alpha": 80.32, "beta": 79.11, "gamma": 80.56}, "sites": [["Bi", "2i", 0.2157, 0.2963, 0.2147], ["Zn", "2i", 0.2762, 0.9082, 0.5885], ["Zn", "2i", 0.2792, 0.3876, 0.6719], ["V", "2i", 0.2284, 0.8052, 0.1148], ["O", "2i", 0.009, 0.3131, 0.8941], ["O", "2i", 0.135, 0.6605, 0.6209], ["O", "2i", 0.1393, 0.9848, 0.279], ["O", "2i", 0.3373, 0.9058, 0.8823], ["O", "2i", 0.3581, 0.1904, 0.494], ["O", "2i", 0.4448, 0.6222, 0.1944]], "relaxed_in": "r²SCAN", "starting_structure": "a calculated one from the Materials Project"}, "ground_state": {"method": "r²SCAN", "program": "our DFT code", "energy_above_hull_meV_per_atom": 3, "magnetic_order": "none"}, "notes_on_the_results": {"notes": ["Charges from +4 to −2 were calculated, in a supercell of 80 atoms whose images lie 10.5 Å apart. There, at one mean-value k-point, away from Γ, VASP relaxed 49 defect structures with PBEsol, and then, with r²SCAN, the best at each charge that the defect held. A relaxation stops, often at its first step in the second functional, once it is predicted to gain under 4 meV more in the first or 8 meV in the second, and that gain is counted. One that runs out of steps may have up to 50 meV left. The size correction (after Kumagai and Oba) uses a static permittivity of 12.7 to 18.4 by axis. Of two sites it is on the one that is lowest at a charge of −2, by 0.03 eV in PBEsol. Its other charges were started only there, and on another site its levels may differ.", "Aligned by the mean electrostatic potential, HSE06's valence-band top lies 0.59 eV below r²SCAN's, and its conduction-band bottom 0.47 eV above r²SCAN's, whose gap is 2.99 eV with the supercell's settings. These values leave out spin–orbit coupling, which narrows the ground state's gap by 0.03 eV. Unless it is said below, a deep level stays put while those edges move, so its depth changes by that edge's shift.", "The level (+2/−1) takes more than one electron at once (negative U), and there the charge +1 lies 0.04 eV higher and 0 lies 0.45 eV higher. At the level (−1/−2) the hole is localised on a single O (one with 1 Bi and 1 Zn neighbours). Its energy is taken from the orbital that it empties, in the distorted cell with that orbital filled, since r²SCAN would spread it out, and moves with the valence-band top from r²SCAN to HSE06.", "At a charge of −2, its 5 nearest O (at first 1.96 to 2.36 Å away) move by 0.2 to 0.5 Å outwards. At a charge of +2, with two unpaired electrons and 83% of the atoms' spin on two O, one O atom nearby moves 2.0 Å, into the empty site, and then has 1 O at 1.25 Å. At a charge of −1 the defect has the localised hole. 76% of its orbital is on one O, with 6% on one Zn nearby. The O's bond to Zn, of 1.88 Å, lengthens by 0.03 Å, and its bond to Bi, of 2.06 Å, lengthens by 0.21 Å.", "At a charge of 0 it or the atoms near it can rearrange, but the best such structure that was found misses being stable by 0.45 eV where it comes nearest: one O atom nearby moves 1.0 Å, and then has 1 O at 1.49 Å, while one other O atom moves 0.7 Å.", "These energies put the crystal 3 meV per atom above its competing phases of other formulas, which is within the functional's error, so it is taken as level with them, which narrows the chemical potentials' range or fixes them.", "At a charge of −1 the defect can capture an electron from the conduction-band bottom, which frees 2.72 eV. The atoms then move, by 3.9 amu^½ Å in mass-weighted distance, and give 0.88 eV to phonons, so the emission peaks at 1.84 eV. Of that relaxation, 0.28 eV is the correction for the cell's size, mostly for the ions' polarisation beyond it. The motion and its forces are only those within the cell. By the forces that set off that motion, the phonons' mean energy is 46 meV, and so the Huang–Rhys factor is 19. That makes the band 0.47 eV wide at half its height in the cold, and 0.56 eV at 300 K. The two states' parabolas cross 0.96 eV up, which is the classical barrier to capture without light. Any error in HSE06's gap passes into these energies. Stiff modes rule the phonons' mean energy, so the Huang–Rhys factor is a lower bound. The electron is taken from its band's edge, though by this method it first traps itself in this crystal, by 0.60 eV, which would lower the zero-phonon line by as much. In our tests in GaN, this method's emission peaks were 0.15 to 0.9 eV too low.", "With the Fermi level at the valence-band top, Bi on Zn's site and a distant vacancy of Bi together cost 1.5 eV less, so there this vacancy may turn into such a pair. With the Fermi level at the valence-band top, V on Zn's site and a distant vacancy of V together cost 2.1 eV less, so there this vacancy may turn into such a pair. By this method a hole also traps itself in the perfect crystal, by 0.45 eV, so no more than the rest of its depth binds it to the defect.", "O₂ is taken as no richer than at 1000 K and 1 bar, and all else is at 0 K. With the Fermi level less than 1.01 eV below the conduction-band bottom its energy is below zero, so it would form until it had pushed the Fermi level back.", "The remaining notes are on the crystal's structure and ground state.", "Without spin–orbit coupling, a wide gap in r²SCAN of an oxide of Bi is typically within about 10% of the measured edge of absorption."]}, "run_times": {"this_property": ["Our DFT code, r²SCAN single point (20 atoms, 36 k-points): 10 s on 4 vCPUs (Intel Xeon Platinum 8488C).", "Our DFT code, HSE06 single point with band energies (20 atoms, 30 k-points, bands at 5 k-points): 3.4 min on 16 vCPUs (Intel Xeon).", "Our DFT code, r²SCAN single point with band energies (20 atoms, 80 k-points, bands at 4 k-points): 7 s on 16 vCPUs (Intel Xeon).", "Our DFT code, r²SCAN DFPT Γ-point phonons, permittivity and Born charges with their ground state (20 atoms, 36 k-points, further k-points of its own for the field's response): 37 s on 16 vCPUs (AMD EPYC).", "pydefect, finite-size charge corrections, 51 runs: 2 to 5 s each on 4 vCPUs, summing to 2.0 min.", "Its runs, timed or not, include those on the perfect crystal, and any on an element, but not those behind its hull of competing phases."]}}